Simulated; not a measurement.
{"subject": "A step of wet etching: the Si–Si bond of Si(SiH₃)₂F–SiH₃, attacked in water by water, with 3 further water molecules", "context": "The cluster is a free molecule that stands for one site of silicon, with no lattice to hold it. The etchant is met in rinses and every aqueous bath. Clusters and etchants are crossed systematically, so this needn't be a workable etch, and one step's rate isn't a film's etch rate.", "cluster_smiles": "F[Si:1]([SiH3])([SiH3])[SiH3:2]", "etchant_smiles": "[OH2:3]", "numbered_atoms": "1 is the centre, 2 leaves it, and 3 or an atom like it attacks. Protons on N, O, S and halogens are free to move, so the names are of the starting forms.", "total_charge": 0, "method": {"search": "A learned potential (OrbMol-v2), with a correction for the solvent that we fitted to DFT, searched at random for the complexes, intermediates and saddles, with protons passing directly or by way of the other molecules. It kept only paths on which the named etchant breaks the named bond, though a water may bind the centre too, and which leave the cluster's other bonds whole. So an attack by another of the molecules, on another bond or on a capping group may be faster. Most of that search ran on a quicker network that we taught to copy the potential, which then refined the lowest. All structures are closed shells, so no path by way of radicals, or of the solid's own electrons and holes, was searched.", "structures_and_vibrations": "B3LYP-D4 in PySCF, in a C-PCM continuum of water with SMD's radii (but at least 2 Å for metals), then converged the lowest candidates, followed each saddle downhill to both its ends by relaxations in short steps, and gave the vibrations, by differences of its forces. Its basis is def2-SVP on H to F, and def2-TZVP on heavier atoms without the main groups' f functions, with diffuse functions on N, chalcogens and halogens. Every structure, vibration and energy here is from DFT or beyond. ", "energies": "Final energies are single points by PySCF, in the def2-TZVPD basis with density fitting, in SMD's continuum of water at 25 °C, with SMD18's radii for Br and I and at least 2 Å for each metal. Elements past Kr have def2's scalar-relativistic core potentials, and there is no other relativity, no spin–orbit coupling and no counterpoise correction. The second continuum is C-PCM, with 1.2 times the van der Waals radii (1.32 Å for H, and at least 2.4 Å for metals) and no surface tensions. The values in a vacuum are on the same structures. There most ions with two or more negative charges don't bind their last electrons, which only the basis holds in. CCSD(T) is a composite estimate of its basis limit in a vacuum, with ωB97M-V's solvation energy added: Hartree–Fock in quadruple zeta, MP2's correlation extrapolated from triple and quadruple zeta (both by PySCF), and Psi4's DLPNO-CCSD(T) less its local MP2 in triple zeta, with its normal cut-offs, but for a tight one on pairs and looser ones on triples. The bases are jun-cc-pV(n+d)Z for H, B to F and Al to Cl, cc-pwCVnZ for the d block, and aug-cc-pwCVnZ less its highest diffuse shell for the heavier p block, with core potentials from Cu on. The d block's outer cores and the heavier p block's d shells are correlated, and other cores are frozen. On 14 small reactions of ours, the local approximation was 0.014 eV (0.6% of their mean size) from canonical CCSD(T) on average, and at most 0.04 eV (3%), and bound every complex a little too weakly.", "charges_and_bond_orders": "Charges, Wiberg's bond orders (both in intrinsic atomic orbitals) and frontier levels are ωB97M-V's in SMD. Atoms are numbered by their lines in that point's own structure, and angles are in degrees.", "free_energies": "A free energy adds to each method's energy the zero-point and thermal terms of a rigid rotor and harmonic oscillator, with Grimme's free-rotor entropy for soft modes, at 1 mol/L. Each state is the lowest arrangement that was found for it, with no symmetry number or entropy of conformers, so values are for one bond. Changes of conformer and of hydrogen bonds, the moves of protons away from an intermediate's centre or within the reactants' and products' complexes, and a metal's uptake of water are all taken to be fast.", "barriers_and_rates": "The barrier is the largest rise in free energy along the path, from the separate reactants, their complex, or any intermediate that is reached before that rise's top. B3LYP-D4, with estimated thermal terms, judges which minima off the path are so reached. But where such a minimum seemed deep enough to raise the barrier, and its way in lay within about 30 kJ/mol of that top, ωB97M-V at 25 °C settles it for all methods. Every method's barrier is along the path that is lowest by ωB97M-V, which needn't be its own lowest. Rates are Eyring's, with no tunnelling or recrossing. The continuum is that of pure water at 25 °C at every temperature, which is a rough stand-in for a hot or concentrated bath, and its own entropy is counted in the energy. Bringing molecules together costs a gas's entropy here, so a barrier from the separate reactants probably grows too fast with temperature, by roughly 15 kJ/mol in 100 K, and these rates give no reliable activation energy."}, "known_errors": "These calculations missed their check against measurements, in every method. On 31 measured rates of molecules in water, ωB97M-V's barriers are 13 kJ/mol (17%) off on average, which is over a hundredfold in rate. It orders 49 of 53 clearly different pairs of molecules' rates rightly, but its differences are about as far off as the measured ones are large. Against 19 etch rates of Si, Ge and their compounds, each taken as one site's barrier, it's 27 kJ/mol (30%) off, and orders only 16 of 21 clear pairs rightly, so it doesn't predict selectivities. Its 22 activation energies are 30 kJ/mol (51%) too low on average. No molecule tested an oxidation, fluoride's attack on Si, or any bond of Si or Ge but Si–O, and nothing tested HfO₂, ZrO₂, a low-k film or any III–V compound but AlN. For Si–Si and Si–H bonds, ωB97M-V's barriers are 4 kJ/mol (5%) off on average against five etch rates of silicon, in baths with no oxidant. In our own tests, three new searches in place of the one, with an earlier and less thorough way of following them up, moved 102 barriers by 4 kJ/mol (6%) on average, 13 of them by over 10, and by at most 26. Converging and vibrating the structures again in a triple-zeta basis on every atom moved 21 smaller cases' barriers by 1.2 kJ/mol (1.4%) on average, and by at most 4. The forces leave out the grid's response. Adding it, on a finer grid, moved 34 structures' free energies by 0.3 kJ/mol on average (0.4% of a typical barrier), and by at most 3.", "separate_reactants": {"about": "The zero of every level is the cluster alone at 1 mol/L, and the etchant together with its waters at 13.8 mol/L, which is pure water's 55.3 shared among such clusters, each in the continuum.", "cluster": {"centre": "Si2", "centre's_charge": 0.55, "centre's_neighbours": [{"atoms": "Si2–Si5", "group": "SiH₃, which leaves", "length_ang": 2.353, "bond_order": 0.97, "charge": 0.38}, {"atoms": "Si2–F1", "group": "F", "length_ang": 1.655, "bond_order": 0.59, "charge": -0.59, "hydrogen_bonds_accepted": 0, "angle_from_the_leaving_atom": 108}, {"atoms": "Si2–Si3", "group": "SiH₃", "length_ang": 2.353, "bond_order": 0.97, "charge": 0.38, "angle_from_the_leaving_atom": 111}, {"atoms": "Si2–Si4", "group": "SiH₃", "length_ang": 2.353, "bond_order": 0.97, "charge": 0.38, "angle_from_the_leaving_atom": 111}], "highest_filled_eV": -9.659, "lowest_empty_eV": 0.557}, "etchant_with_its_waters": {"molecules": "4 H₂O", "highest_filled_eV": -11.552}}, "mechanism": "associative: the centre takes a new group, and the bond breaks afterwards", "lowest_path_found": [{"point": "the reactants' complex", "molecules": "Si₄H₉F + 4 H₂O", "free_energy_at_25_C_kJ_per_mol": {"ωB97M-V": 14.5, "PBE0-D3(BJ)": 19.0, "r²SCAN-D4": 17.7, "LC-ωPBE-D3(BJ)": 15.9, "CCSD(T)": 22.2, "ωB97M-V in C-PCM": 19.1}, "energy_without_thermal_terms_by_ωB97M-V_kJ_per_mol": -32.6, "centre": "Si2", "centre's_charge": 0.54, "centre's_neighbours": [{"atoms": "Si2–Si5", "group": "SiH₃, which leaves", "length_ang": 2.354, "bond_order": 0.97, "charge": 0.39}, {"atoms": "Si2–F1", "group": "F", "length_ang": 1.673, "bond_order": 0.55, "charge": -0.61, "hydrogen_bonds_accepted": 0, "angle_from_the_leaving_atom": 104}, {"atoms": "Si2–Si3", "group": "SiH₃", "length_ang": 2.356, "bond_order": 0.97, "charge": 0.39, "angle_from_the_leaving_atom": 114}, {"atoms": "Si2–Si4", "group": "SiH₃", "length_ang": 2.353, "bond_order": 0.97, "charge": 0.39, "angle_from_the_leaving_atom": 115}]}, {"point": "saddle 1", "what": "Between the two ends of its descents, Si2–O6 forms, H22 moves from O6 to O7 and H25 moves from O7 to O9.", "unstable_mode_per_cm": "375i", "that_mode_mostly_changes": ["O7–H25", "O9–H25"], "free_energy_at_25_C_kJ_per_mol": {"ωB97M-V": 71.7, "PBE0-D3(BJ)": 68.4, "r²SCAN-D4": 61.8, "LC-ωPBE-D3(BJ)": 68.0, "CCSD(T)": 93.0, "ωB97M-V in C-PCM": 83.3}, "energy_without_thermal_terms_by_ωB97M-V_kJ_per_mol": 23.3, "note": "By ωB97M-V, with the thermal terms, it lies under a neighbouring minimum, and so is no barrier from that side.", "centre": "Si2", "centre's_charge": 0.59, "centre's_neighbours": [{"atoms": "Si2–Si5", "group": "SiH₃, which leaves", "length_ang": 2.351, "bond_order": 0.95, "charge": 0.36}, {"atoms": "Si2–F1", "group": "F", "length_ang": 1.845, "bond_order": 0.36, "charge": -0.69, "hydrogen_bonds_accepted": 0, "angle_from_the_leaving_atom": 85}, {"atoms": "Si2–Si3", "group": "SiH₃", "length_ang": 2.351, "bond_order": 0.95, "charge": 0.36, "angle_from_the_leaving_atom": 120}, {"atoms": "Si2–Si4", "group": "SiH₃", "length_ang": 2.352, "bond_order": 0.95, "charge": 0.36, "angle_from_the_leaving_atom": 119}, {"atoms": "Si2–O6", "group": "OH", "length_ang": 1.881, "bond_order": 0.45, "charge": -0.85, "hydrogen_bonds_accepted": 2, "angle_from_the_leaving_atom": 92}], "other_changing_bonds": [{"atoms": "O6–H22", "length_ang": 1.564, "bond_order": 0.18}, {"atoms": "O7–H22", "length_ang": 1.024, "bond_order": 0.67}, {"atoms": "O7–H25", "length_ang": 1.279, "bond_order": 0.36}, {"atoms": "O9–H25", "length_ang": 1.151, "bond_order": 0.48}]}, {"point": "intermediate 1", "what": "an adduct", "molecules": "Si₄H₁₀OF⁻ + H₃O⁺ + 2 H₂O", "free_energy_at_25_C_kJ_per_mol": {"ωB97M-V": 74.3, "PBE0-D3(BJ)": 71.8, "r²SCAN-D4": 65.5, "LC-ωPBE-D3(BJ)": 71.7, "CCSD(T)": 94.7, "ωB97M-V in C-PCM": 86.3}, "energy_without_thermal_terms_by_ωB97M-V_kJ_per_mol": 21.8, "centre": "Si2", "centre's_charge": 0.6, "centre's_neighbours": [{"atoms": "Si2–Si5", "group": "SiH₃, which leaves", "length_ang": 2.352, "bond_order": 0.95, "charge": 0.36}, {"atoms": "Si2–F1", "group": "F", "length_ang": 1.827, "bond_order": 0.37, "charge": -0.69, "hydrogen_bonds_accepted": 0, "angle_from_the_leaving_atom": 86}, {"atoms": "Si2–Si3", "group": "SiH₃", "length_ang": 2.353, "bond_order": 0.95, "charge": 0.35, "angle_from_the_leaving_atom": 121}, {"atoms": "Si2–Si4", "group": "SiH₃", "length_ang": 2.352, "bond_order": 0.95, "charge": 0.35, "angle_from_the_leaving_atom": 119}, {"atoms": "Si2–O6", "group": "OH", "length_ang": 1.894, "bond_order": 0.44, "charge": -0.85, "hydrogen_bonds_accepted": 2, "angle_from_the_leaving_atom": 91}]}, {"point": "saddle 2", "what": "Between the two ends of its descents, Si2–Si5 breaks, H21 moves from O9 to O7 and H22 moves from O7 to Si5.", "unstable_mode_per_cm": "46i", "that_mode_mostly_changes": ["Si2–Si5", "Si5–H22"], "free_energy_at_25_C_kJ_per_mol": {"ωB97M-V": 101.9, "PBE0-D3(BJ)": 100.8, "r²SCAN-D4": 97.1, "LC-ωPBE-D3(BJ)": 113.8, "CCSD(T)": 116.9, "ωB97M-V in C-PCM": 115.3}, "energy_without_thermal_terms_by_ωB97M-V_kJ_per_mol": 61.5, "centre": "Si2", "centre's_charge": 1.1, "centre's_neighbours": [{"atoms": "Si2–Si5", "group": "SiH₃, which leaves", "length_ang": 3.741, "bond_order": 0.06, "charge": -0.24}, {"atoms": "Si2–F1", "group": "F", "length_ang": 1.638, "bond_order": 0.61, "charge": -0.59, "hydrogen_bonds_accepted": 0, "angle_from_the_leaving_atom": 162}, {"atoms": "Si2–Si3", "group": "SiH₃", "length_ang": 2.358, "bond_order": 0.94, "charge": 0.34, "angle_from_the_leaving_atom": 84}, {"atoms": "Si2–Si4", "group": "SiH₃", "length_ang": 2.363, "bond_order": 0.93, "charge": 0.31, "angle_from_the_leaving_atom": 78}, {"atoms": "Si2–O7", "group": "OH", "length_ang": 1.67, "bond_order": 0.7, "charge": -0.88, "hydrogen_bonds_accepted": 1, "angle_from_the_leaving_atom": 60}], "other_changing_bonds": [{"atoms": "Si5–H22", "length_ang": 2.255, "bond_order": 0.19}, {"atoms": "O7–H22", "length_ang": 1.027, "bond_order": 0.66}]}, {"point": "the products' complex", "molecules": "Si₃H₇OF + SiH₄ + 3 H₂O", "free_energy_at_25_C_kJ_per_mol": {"ωB97M-V": -74.4, "PBE0-D3(BJ)": -55.0, "r²SCAN-D4": -67.0, "LC-ωPBE-D3(BJ)": -64.3, "CCSD(T)": -66.4, "ωB97M-V in C-PCM": -72.3}, "energy_without_thermal_terms_by_ωB97M-V_kJ_per_mol": -112.0, "centre": "Si2", "centre's_charge": 1.11, "centre's_neighbours": [{"atoms": "Si2–Si5", "group": "SiH₄, which leaves", "length_ang": 4.203, "bond_order": 0, "charge": 0.57}, {"atoms": "Si2–F1", "group": "F", "length_ang": 1.645, "bond_order": 0.59, "charge": -0.59, "hydrogen_bonds_accepted": 0}, {"atoms": "Si2–Si3", "group": "SiH₃", "length_ang": 2.353, "bond_order": 0.94, "charge": 0.35}, {"atoms": "Si2–Si4", "group": "SiH₃", "length_ang": 2.36, "bond_order": 0.93, "charge": 0.32}, {"atoms": "Si2–O6", "group": "OH", "length_ang": 1.637, "bond_order": 0.8, "charge": -0.89, "hydrogen_bonds_accepted": 1}]}], "barrier": {"at_25_C_kJ_per_mol": {"ωB97M-V": 101.9, "PBE0-D3(BJ)": 100.8, "r²SCAN-D4": 97.1, "LC-ωPBE-D3(BJ)": 113.8, "CCSD(T)": 116.9, "ωB97M-V in C-PCM": 115.3}, "range_over_the_methods_kJ_per_mol": 19.8, "that_range_as_percent_of_ωB97M-V's_barrier": 19, "by_ωB97M-V_it_runs": "from the separate reactants to saddle 2", "its_parts_by_ωB97M-V_kJ_per_mol": {"energy_in_a_vacuum": 120.5, "the_continuum": -58.9, "zero_point_energy": -2.2, "thermal_enthalpy": -0.3, "minus_T_times_entropy": 42.9}, "the_same_rise_by_the_structures'_B3LYP-D4_kJ_per_mol": 113.1}, "rates": [{"celsius": 25, "barrier_by_ωB97M-V_kJ_per_mol": 101.9, "log10_of_the_rate_per_second_in_pure_water": {"ωB97M-V": -5.1, "PBE0-D3(BJ)": -4.9, "r²SCAN-D4": -4.2, "LC-ωPBE-D3(BJ)": -7.1, "CCSD(T)": -7.7, "ωB97M-V in C-PCM": -7.4}}, {"celsius": 80, "barrier_by_ωB97M-V_kJ_per_mol": 110.5, "log10_of_the_rate_per_second_in_pure_water": {"ωB97M-V": -3.5, "PBE0-D3(BJ)": -3.3, "r²SCAN-D4": -2.8, "LC-ωPBE-D3(BJ)": -5.2, "CCSD(T)": -5.7, "ωB97M-V in C-PCM": -5.5}}, {"celsius": 160, "barrier_by_ωB97M-V_kJ_per_mol": 123.2, "log10_of_the_rate_per_second_in_pure_water": {"ωB97M-V": -1.9, "PBE0-D3(BJ)": -1.8, "r²SCAN-D4": -1.3, "LC-ωPBE-D3(BJ)": -3.3, "CCSD(T)": -3.7, "ωB97M-V in C-PCM": -3.5}}], "another_path": {"mechanism": "associative: the centre takes a new group, and the bond breaks afterwards", "points": ["the reactants' complex", {"point": "saddle 3", "what": "Between the two ends of its descents, Si2–O6 forms.", "unstable_mode_per_cm": "61i", "that_mode_mostly_changes": ["Si2–O6"], "free_energy_at_25_C_kJ_per_mol": {"ωB97M-V": 71.1, "PBE0-D3(BJ)": 72.7, "r²SCAN-D4": 68.6, "LC-ωPBE-D3(BJ)": 74.1, "CCSD(T)": 81.8, "ωB97M-V in C-PCM": 75.4}, "energy_without_thermal_terms_by_ωB97M-V_kJ_per_mol": 29.8, "centre": "Si2", "centre's_charge": 0.71, "centre's_neighbours": [{"atoms": "Si2–Si5", "group": "SiH₃, which leaves", "length_ang": 2.403, "bond_order": 0.89, "charge": 0.26}, {"atoms": "Si2–F1", "group": "F", "length_ang": 1.725, "bond_order": 0.46, "charge": -0.64, "hydrogen_bonds_accepted": 0, "angle_from_the_leaving_atom": 156}, {"atoms": "Si2–Si3", "group": "SiH₃", "length_ang": 2.342, "bond_order": 0.96, "charge": 0.34, "angle_from_the_leaving_atom": 99}, {"atoms": "Si2–Si4", "group": "SiH₃", "length_ang": 2.402, "bond_order": 0.88, "charge": 0.28, "angle_from_the_leaving_atom": 93}, {"atoms": "Si2–O6", "group": "OH₂", "length_ang": 1.892, "bond_order": 0.44, "charge": -0.71, "hydrogen_bonds_accepted": 0, "angle_from_the_leaving_atom": 88}], "other_imaginary_modes_counted_as_real_per_cm": ["33i"]}, {"point": "intermediate 2", "what": "an adduct", "molecules": "Si₄H₁₁OF + 3 H₂O", "free_energy_at_25_C_kJ_per_mol": {"ωB97M-V": 67.8, "PBE0-D3(BJ)": 67.9, "r²SCAN-D4": 63.1, "LC-ωPBE-D3(BJ)": 71.1, "CCSD(T)": 78.7, "ωB97M-V in C-PCM": 72.9}, "energy_without_thermal_terms_by_ωB97M-V_kJ_per_mol": 20.0, "centre": "Si2", "centre's_charge": 0.74, "centre's_neighbours": [{"atoms": "Si2–Si5", "group": "SiH₃, which leaves", "length_ang": 2.452, "bond_order": 0.83, "charge": 0.18}, {"atoms": "Si2–F1", "group": "F", "length_ang": 1.759, "bond_order": 0.4, "charge": -0.67, "hydrogen_bonds_accepted": 0, "angle_from_the_leaving_atom": 172}, {"atoms": "Si2–Si3", "group": "SiH₃", "length_ang": 2.359, "bond_order": 0.93, "charge": 0.33, "angle_from_the_leaving_atom": 93}, {"atoms": "Si2–Si4", "group": "SiH₃", "length_ang": 2.358, "bond_order": 0.93, "charge": 0.33, "angle_from_the_leaving_atom": 93}, {"atoms": "Si2–O7", "group": "OH₂", "length_ang": 1.8, "bond_order": 0.52, "charge": -0.7, "hydrogen_bonds_accepted": 0, "angle_from_the_leaving_atom": 89}]}, {"point": "saddle 4", "what": "Between the two ends of its descents, Si2–Si5 breaks, H19 moves from O6 to Si5, H24 moves from O8 to O6 and H25 moves from O9 to O8.", "unstable_mode_per_cm": "67i", "that_mode_mostly_changes": ["Si2–Si5", "O6–H24", "Si5–H19"], "free_energy_at_25_C_kJ_per_mol": {"ωB97M-V": 107.3, "PBE0-D3(BJ)": 105.9, "r²SCAN-D4": 101.1, "LC-ωPBE-D3(BJ)": 118.1, "CCSD(T)": 127.7, "ωB97M-V in C-PCM": 121.3}, "energy_without_thermal_terms_by_ωB97M-V_kJ_per_mol": 62.8, "centre": "Si2", "centre's_charge": 1.08, "centre's_neighbours": [{"atoms": "Si2–Si5", "group": "SiH₃, which leaves", "length_ang": 3.632, "bond_order": 0.07, "charge": -0.25}, {"atoms": "Si2–F1", "group": "F", "length_ang": 1.652, "bond_order": 0.58, "charge": -0.6, "hydrogen_bonds_accepted": 0, "angle_from_the_leaving_atom": 174}, {"atoms": "Si2–Si3", "group": "SiH₃", "length_ang": 2.359, "bond_order": 0.94, "charge": 0.34, "angle_from_the_leaving_atom": 73}, {"atoms": "Si2–Si4", "group": "SiH₃", "length_ang": 2.363, "bond_order": 0.94, "charge": 0.34, "angle_from_the_leaving_atom": 75}, {"atoms": "Si2–O9", "group": "OH", "length_ang": 1.663, "bond_order": 0.74, "charge": -0.86, "hydrogen_bonds_accepted": 1, "angle_from_the_leaving_atom": 84}], "other_changing_bonds": [{"atoms": "Si5–H19", "length_ang": 2.281, "bond_order": 0.17}, {"atoms": "O6–H24", "length_ang": 1.34, "bond_order": 0.31}, {"atoms": "O8–H24", "length_ang": 1.108, "bond_order": 0.52}, {"atoms": "O8–H25", "length_ang": 1.022, "bond_order": 0.66}, {"atoms": "O9–H25", "length_ang": 1.555, "bond_order": 0.17}]}, "the products' complex"], "barrier_at_25_C_kJ_per_mol": {"ωB97M-V": 107.3, "PBE0-D3(BJ)": 105.9, "r²SCAN-D4": 101.1, "LC-ωPBE-D3(BJ)": 118.1, "CCSD(T)": 127.7, "ωB97M-V in C-PCM": 121.3}}, "net_reaction": {"about": "That bond's reaction with the neutral reagent, between separate molecules in the continuum with no explicit water, each at 1 mol/L but for water, which is pure. Against eight measured equilibria, ωB97M-V's net reactions are 28 kJ/mol (109%) too favourable for the four in which HF replaces a borate's OH, and 6 (47%) off on average for the rest.", "smiles": "F[Si]([SiH3])([SiH3])[SiH3] + O >> O[Si](F)([SiH3])[SiH3] + [SiH4]", "free_energy_at_25_C_kJ_per_mol": {"ωB97M-V": -101.8, "PBE0-D3(BJ)": -79.6, "r²SCAN-D4": -94.0, "LC-ωPBE-D3(BJ)": -87.3, "CCSD(T)": -95.5, "ωB97M-V in C-PCM": -106.1}, "energy_without_thermal_terms_by_ωB97M-V_kJ_per_mol": -86.4}, "other_saddles_or_held_points": {"about": "These are the structures' own B3LYP-D4 energies, with no thermal terms, above the reactants' complex. None is on the paths above.", "list": [{"between": ["intermediate 1", "an intermediate with the bond broken and a new group on the centre"], "is_a_saddle": true, "energy_kJ_per_mol": 98.4, "changing_bonds_ang": ["Si–Si 3.54"]}, {"between": ["intermediate 2", "an intermediate with the bond broken and a new group on the centre"], "is_a_saddle": true, "energy_kJ_per_mol": 100.7, "changing_bonds_ang": ["Si–Si 3.28", "O–H 1.54", "O–H 1.03"]}]}, "starts_in_the_search": 8154, "series": ["Si–SiH₃, with F or SiH₃ on the centre, in which what changes is the number of SiH₃ groups on the centre", "MF with three M′H₃ groups, one of which leaves, in which what changes is the elements M and M′", "Si(SiH₃)₂F–SiH₃ with each etchant"], "structures_ang": {"the separate cluster": ["F -0.665 1.652 -1.387", "Si -0.177 0.442 -0.370", "Si -0.262 -1.583 -1.567", "Si 2.020 0.928 0.317", "Si -1.659 0.408 1.457", "H 0.639 -1.534 -2.748", "H 0.185 -2.668 -0.656", "H -1.647 -1.870 -2.024", "H 2.937 0.975 -0.852", "H 2.462 -0.149 1.241", "H 2.073 2.232 1.028", "H -1.228 -0.676 2.378", "H -1.630 1.705 2.182", "H -3.047 0.138 1.001"], "the reactants' complex": ["F 3.647 0.315 -0.947", "Si 2.140 0.003 -0.291", "Si 0.673 1.285 -1.616", "Si 2.292 0.727 1.942", "Si 1.862 -2.320 -0.548", "O -0.323 -0.570 0.808", "O -3.570 0.899 -0.643", "O -1.931 1.490 1.471", "O -2.200 -1.456 -1.030", "H 1.471 2.072 -2.596", "H -0.116 2.235 -0.791", "H -0.267 0.420 -2.373", "H 3.656 1.261 2.214", "H 2.041 -0.394 2.885", "H 1.311 1.807 2.219", "H 0.801 -2.621 -1.545", "H 1.495 -2.963 0.740", "H 3.133 -2.928 -1.026", "H -0.297 -1.184 1.559", "H -0.871 0.201 1.121", "H -3.157 0.023 -0.850", "H -4.488 0.698 -0.406", "H -1.479 2.326 1.279", "H -2.577 1.370 0.730", "H -1.474 -1.225 -0.403", "H -1.775 -1.470 -1.902"], "saddle 1": ["F 2.635 0.057 -1.772", "Si 1.007 0.392 -0.972", "Si 0.060 0.221 -3.117", "Si 1.913 2.440 -0.255", "Si 1.444 -1.559 0.265", "O -0.639 0.665 -0.103", "O -2.447 -1.171 0.047", "O -0.767 0.709 2.579", "O -2.378 -1.283 2.467", "H 0.180 -1.173 -3.637", "H -1.388 0.576 -3.177", "H 0.764 1.095 -4.101", "H 2.563 3.180 -1.376", "H 2.976 2.216 0.769", "H 0.916 3.364 0.359", "H 2.696 -1.392 1.059", "H 0.382 -1.980 1.222", "H 1.679 -2.710 -0.653", "H -1.100 1.467 -0.396", "H -0.637 0.758 1.589", "H -2.135 -1.986 -0.381", "H -1.723 -0.464 -0.104", "H -1.707 -0.523 2.642", "H 0.110 0.521 2.950", "H -2.439 -1.315 1.317", "H -1.966 -2.106 2.781"], "intermediate 1": ["F 2.764 -0.036 -1.734", "Si 1.151 0.340 -0.962", "Si 0.211 0.253 -3.117", "Si 1.952 2.376 -0.098", "Si 1.495 -1.627 0.280", "O -0.523 0.633 -0.127", "O -2.363 -1.271 -0.114", "O -0.834 0.656 2.492", "O -2.377 -1.292 2.383", "H 0.149 -1.155 -3.609", "H -1.179 0.790 -3.190", "H 1.024 1.008 -4.113", "H 0.958 3.474 -0.285", "H 3.237 2.841 -0.692", "H 2.173 2.269 1.375", "H 2.773 -1.532 1.045", "H 0.432 -1.976 1.263", "H 1.641 -2.799 -0.631", "H -0.989 1.417 -0.459", "H -0.635 0.709 1.505", "H -2.006 -2.082 -0.510", "H -1.648 -0.570 -0.216", "H -3.257 -1.052 2.724", "H 0.011 0.459 2.926", "H -2.439 -1.368 1.328", "H -1.721 -0.464 2.536"], "saddle 2": ["F -2.044 -1.017 -1.895", "Si -1.231 0.210 -1.175", "Si -2.208 2.244 -1.860", "Si 1.055 -0.041 -1.719", "Si 0.397 2.338 1.436", "O 1.706 -0.935 2.581", "O -1.517 -0.087 0.444", "O 0.312 -3.640 -0.408", "O -0.332 -2.112 1.564", "H -2.684 2.132 -3.265", "H -1.198 3.329 -1.784", "H -3.361 2.584 -0.987", "H 1.210 -0.934 -2.900", "H 1.632 1.286 -2.054", "H 1.806 -0.624 -0.579", "H 1.251 3.118 0.450", "H 0.014 3.487 2.355", "H 1.551 1.794 2.286", "H 1.600 0.028 2.435", "H 2.533 -1.166 2.127", "H -0.864 -1.355 1.142", "H -1.045 0.676 0.943", "H 1.214 -3.477 -0.730", "H -0.263 -3.444 -1.166", "H -0.044 -2.723 0.794", "H 0.510 -1.672 1.962"], "the products' complex": ["F 1.615 -0.745 2.880", "Si 1.473 -0.216 1.329", "Si 2.401 1.946 1.270", "Si 2.518 -1.871 0.009", "Si -0.187 0.133 -2.517", "O -0.123 -0.067 0.998", "O -1.833 -1.955 0.420", "O -3.749 -0.063 -0.030", "O -1.967 1.934 0.651", "H 1.626 2.853 2.158", "H 3.813 1.904 1.733", "H 2.365 2.474 -0.117", "H 3.794 -2.285 0.650", "H 1.633 -3.059 -0.125", "H 2.814 -1.331 -1.342", "H -1.529 0.665 -2.186", "H 0.858 0.964 -1.873", "H 0.004 0.162 -3.989", "H -0.075 -1.267 -2.041", "H -2.587 -1.352 0.188", "H -1.592 -2.394 -0.410", "H -0.717 -0.854 0.782", "H -3.978 0.046 -0.965", "H -3.183 0.719 0.187", "H -1.229 1.308 0.838", "H -2.166 2.351 1.503"], "saddle 3": ["F -1.549 -1.295 -1.525", "Si -0.822 -0.935 -0.003", "Si 0.461 -2.836 0.472", "Si -3.004 -1.351 0.912", "Si -0.164 0.458 1.842", "O 0.308 0.111 -1.102", "O 0.332 -0.218 -3.719", "O 0.752 2.627 -0.784", "O 2.924 3.079 0.792", "H 0.240 -3.234 1.891", "H 0.102 -4.006 -0.379", "H 1.923 -2.599 0.299", "H -3.063 -1.329 2.403", "H -3.967 -0.305 0.449", "H -3.589 -2.657 0.484", "H -0.443 -0.316 3.087", "H 1.274 0.860 1.906", "H -0.952 1.722 1.958", "H 0.483 1.100 -0.931", "H 0.293 -0.036 -2.097", "H -0.111 -1.041 -3.982", "H 1.236 -0.302 -4.061", "H -0.001 3.122 -0.425", "H 1.519 2.840 -0.193", "H 2.790 2.553 1.598", "H 3.027 3.990 1.109"], "intermediate 2": ["F -1.228 0.946 -1.838", "Si -0.068 1.251 -0.550", "Si -1.451 2.926 0.368", "Si 1.594 1.860 -2.109", "Si 1.503 1.327 1.331", "O -0.907 -4.075 0.294", "O -0.380 -0.484 -0.186", "O -1.899 -2.156 -1.341", "O 0.623 -2.092 1.616", "H -2.461 2.284 1.262", "H -0.682 3.885 1.211", "H -2.214 3.725 -0.634", "H 1.088 2.523 -3.346", "H 2.614 2.762 -1.503", "H 2.316 0.629 -2.545", "H 2.702 0.433 1.225", "H 0.929 1.033 2.684", "H 2.056 2.712 1.433", "H -0.369 -3.475 0.855", "H -1.541 -4.490 0.900", "H 0.055 -1.022 0.542", "H -1.015 -1.092 -0.730", "H -1.651 -2.344 -2.259", "H -1.614 -2.950 -0.816", "H 1.585 -2.227 1.594", "H 0.413 -1.893 2.543"], "saddle 4": ["F -2.841 -1.576 0.625", "Si -1.576 -0.533 0.430", "Si -0.281 -0.892 2.369", "Si -2.637 1.553 0.104", "Si 1.118 1.903 0.373", "O 2.712 -0.904 -0.209", "O -0.128 0.679 -2.767", "O 1.178 -2.638 -0.992", "O -0.876 -1.102 -0.967", "H 1.019 -1.540 2.072", "H -1.045 -1.814 3.262", "H -0.068 0.371 3.115", "H -1.924 2.420 -0.863", "H -3.998 1.269 -0.432", "H -2.783 2.260 1.401", "H 0.932 2.619 -0.969", "H 2.302 2.722 0.868", "H 0.029 2.635 1.135", "H 2.111 -0.124 0.046", "H 3.170 -1.154 0.611", "H 0.558 0.324 -3.354", "H 0.327 1.360 -2.234", "H 1.104 -3.367 -0.350", "H 1.912 -1.901 -0.610", "H 0.293 -2.128 -0.983", "H -0.609 -0.443 -1.680"]}, "run_times": ["search by a learned potential (OrbMol-v2) plus a model of solvation (26 atoms): 607 s on 32 vCPUs (AMD EPYC).", "convergence of saddles, with the descents to their ends, by B3LYP-D4 in C-PCM water, in PySCF, 8 runs (26 atoms): 465 to 1,212 s each on 8 vCPUs (AMD EPYC, Intel Xeon).", "relaxation of the lowest candidates by B3LYP-D4 in C-PCM water, in PySCF, 5 runs (26 atoms): 73 to 530 s each on 8 vCPUs (AMD EPYC, Intel Xeon).", "vibrations by B3LYP-D4 in C-PCM water, in PySCF, 9 runs (14 to 26 atoms): 146 to 819 s each on 16 vCPUs (AMD EPYC, Intel Xeon).", "search by a learned potential (OrbMol-v2) plus a model of solvation, 3 runs (12 to 14 atoms): 19 to 287 s each on 16 vCPUs (AMD EPYC, Intel Xeon).", "relaxation of the lowest candidates by B3LYP-D4 in C-PCM water, in PySCF, 5 runs (3 to 14 atoms): 15 to 141 s each on 4 vCPUs (AMD EPYC).", "vibrations by B3LYP-D4 in C-PCM water, in PySCF, 4 runs (3 to 12 atoms): 7 to 235 s each on 4 vCPUs (AMD EPYC, Intel Xeon).", "search by a learned potential (OrbMol-v2) plus a model of solvation, 2 runs (3 to 5 atoms): 10 to 16 s each on 4 vCPUs (AMD EPYC).", "def2-TZVPD single points in PySCF, in four functionals in SMD water, and in ωB97M-V also in C-PCM and a vacuum, 13 runs (3 to 26 atoms): 18 to 891 s each on 4 vCPUs (AMD EPYC)."]}